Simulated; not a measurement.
{"formula": "BS2F3", "space_group": "C2/c", "property": "band gap", "method": {"name": "HSE06, without phonons or spin–orbit coupling, but for the values that name the coupling", "program": "dft", "known_error": "In our tests on 150 semiconductors to which it gave 1 to 4 eV, HSE06 missed the measured gap by 0.3 eV on average, and was up to about 1 eV too narrow in ionic ones."}, "notes": ["Coordinates of k are in the reciprocal axes of the conventional cell."], "caution": "The crystal's structure or ground state is in some doubt; see the notes after the results.", "values": {"band_gap_eV": 3.37, "gap_type": "direct", "valence_top_at": "zone-boundary point k = (0, 1, 0)", "conduction_bottom_at": "zone-boundary point k = (0, 1, 0)", "least_direct_gap_eV": 3.37, "band_gap_with_spin_orbit_eV": 3.37}, "structure": {"cell": {"a": 8.245, "b": 9.477, "c": 5.752, "beta": 104.52}, "sites": [["B", "4e", 0, 0.0995, 0.25], ["S", "8f", 0.0636, 0.4195, 0.9196], ["F", "4e", 0, 0.9595, 0.25], ["F", "8f", 0.1411, 0.1671, 0.332]], "relaxed_in": "r²SCAN+rVV10", "starting_structure": "a calculated one from the Alexandria database"}, "ground_state": {"method": "r²SCAN+rVV10", "program": "dft", "energy_above_hull_meV_per_atom": 57, "band_gap_eV": 2.54, "magnetic_order": "none"}, "notes_on_the_results": {"notes": ["Spin–orbit coupling doesn't change the gap in r²SCAN on this structure, and so is taken not to change HSE06's.", "The remaining notes are on the crystal's structure and ground state.", "The crystal's relaxation moved far from the starting structure."]}, "run_times": {"this_property": ["HSE06 single point with band energies (12 atoms, 48 k-points, bands at 2 k-points): 11 s on 16 vCPUs (AMD EPYC).", "r²SCAN single point, 2 runs (12 atoms): 6 s (40 k-points) and 13 s (200 k-points) on 4 vCPUs (AMD EPYC).", "r²SCAN single point with band energies (12 atoms, 40 k-points, bands at 91 k-points): 6 s on 16 vCPUs (AMD EPYC).", "r²SCAN single point with band energies (12 atoms, 40 k-points, bands at 5 k-points): 6 s on 4 vCPUs (AMD EPYC).", "r²SCAN+SOC single point with band energies (12 atoms, 40 k-points, with a search for the band edges over many further k-points): 5 s on 16 vCPUs (AMD EPYC).", "Together these used 7.5 vCPU-minutes.", "Of these, the runs added for a study of the band edges with spin–orbit coupling (methods run: r²SCAN, r²SCAN+SOC) used 4.6 vCPU-minutes.", "A calculation may also rest on runs that weren't added for it."]}}